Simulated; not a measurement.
{"material": "amorphous C₆₄Si₁₉B₁₇ at 2.982 g/cm³", "family": "covalent amorphous films", "design": {"base": "C", "second": "B", "second_percent": 17, "third": "Si", "third_percent": 19, "fourth": null, "fourth_percent": 0, "packing": 105}, "nominal_atomic_percent": {"B": 17.0, "C": 64.0, "Si": 19.0}, "method": "One cell of this glass, which learned potentials quenched from the melt and DFT then relaxed. One cell's values scatter about the glass's. Springs hindered gas molecules from forming while it was hot, and where there is Si they also hinder any O from bonding to C or H. The density is an input. So fast a quench leaves far more dangling bonds than a real film has, and the composition may really crystallise or unmix. VASP then calculated the cells in r²SCAN+rVV10 at one k-point, without spin. A cell counts as relaxed if no force is over 0.15 eV/Å. A learned potential proposes how the ions follow a strain or a field, and directions in which it slides are pinned. That can leave one cell's modulus a fifth too high. The moduli are Voigt's averages, an upper bound. Neighbours are counted within 0.4 Å of the sum of their covalent radii but not across four-membered rings, and their means are over the atoms other than hydrogen. The mean bond length averages each kind of bond's median, and leaves out bonds to hydrogen. The formation energy is from the elements' crystals and molecules, whose runs had their own cutoff and k-meshes, with no correction. The electrons' responses are plain r²SCAN's. The spectrum is of independent electrons on a finer mesh, with the empty bands raised by HSE06's shift. The index is at 633 nm, from ε∞ in a finite field, with that spectrum's dispersion. A defect's absorption can pull a cell's index below √ε∞.", "check_against_measurements": {"summary": "Against measurements on deposited films, at their measured densities, this method's mean error, and its root-mean-square error in a change, were: Young's modulus 15% high and 31% (9 cases, and 4 with no value); index 31% high and 76% (10 cases, and 7 with no value); dielectric constant κ 4% low and 23% (13 cases, and 1 with no value). Over amorphous materials of all sorts, they were 1% high and 2% for 50 bond lengths, and 1% high and 13% for 53 coordination numbers. The index did no better than predicting no change. No formation energy or thermal conductivity was compared.", "properties": {"Young's modulus": {"bar": "missed, with an error in a change of 31%, against a bar of 22% and 143% for predicting no change", "least_change_taken_as_resolved": "37%"}, "dielectric constant κ": {"bar": "missed, with an error in a change of 23%, against a bar of 15% and 40% for predicting no change", "least_change_taken_as_resolved": "27%"}, "mean bond length": {"bar": "missed, with an error in a change of 2.7% among films, against a bar of 2% and 22% for predicting no change", "least_change_taken_as_resolved": "4%"}, "mean coordination number": {"bar": "missed, with an error in a change of 13% (15% among films), against a bar of 10% and 69% for predicting no change", "least_change_taken_as_resolved": "17%"}}, "failed": {"refractive index": "an error in a change of 76%, against a bar of 3.5% and 18% for predicting no change"}}, "atoms_in_the_cell": {"B": 16, "C": 63, "Si": 19}, "density_g_per_cm3": 2.982, "youngs_modulus_gpa": 358.41, "mean_coordination": 3.959, "mean_bond_length_angstrom": 1.729, "formation_energy_ev_per_atom": 0.505, "pressure_gpa": 11.8, "bulk_modulus_gpa": 253.964, "shear_modulus_gpa": 141.687, "hse06_gap_between_levels_at_gamma_ev": 0.59, "failures": ["It gave no response to a field. The electrons didn't reach self-consistency."], "structure_from_the_learned_potential": {"cubic_cell_side_angstrom": 9.34, "positions_angstrom": {"B": [[0.82, 6.025, 7.069], [9.324, 4.315, 8.617], [1.51, 1.809, 3.112], [2.301, 8.055, 1.187], [4.222, 7.768, 5.881], [3.867, 0.747, 9.242], [5.329, 5.69, 8.163], [4.145, 6.301, 3.661], [1.704, 6.007, 4.807], [1.723, 2.454, 0.645], [5.801, 8.902, 3.825], [6.56, 5.489, 2.527], [6.423, 7.14, 8.994], [4.556, 3.023, 8.401], [8.702, 1.897, 0.042], [8.863, 0.14, 1.814]], "C": [[8.979, 0.397, 0.258], [2.4, 0.712, 5.41], [5.43, 4.209, 8.872], [4.911, 7.116, 9.049], [6.912, 2.606, 7.455], [6.426, 4.02, 4.077], [8.825, 7.054, 0.941], [0.838, 0.424, 2.769], [8.836, 4.96, 3.847], [6.035, 1.491, 7.613], [2.219, 2.697, 2.069], [2.208, 8.124, 3.796], [2.68, 6.852, 3.885], [4.746, 0.535, 4.46], [7.238, 2.621, 0.394], [2.1, 1.941, 4.578], [1.462, 9.082, 7.31], [3.212, 3.654, 6.249], [7.832, 1.468, 5.435], [5.096, 4.165, 4.425], [7.781, 2.632, 6.398], [3.791, 4.885, 6.197], [2.405, 1.4, 9.11], [5.086, 5.974, 2.377], [5.155, 1.612, 8.876], [1.854, 6.836, 6.347], [6.038, 0.403, 6.746], [1.045, 5.461, 8.457], [4.808, 9.016, 6.643], [2.471, 1.828, 7.751], [3.198, 7.043, 6.925], [0.031, 6.189, 4.672], [7.639, 6.501, 6.641], [6.86, 3.615, 8.649], [4.489, 5.31, 5.037], [7.007, 5.974, 7.923], [0.293, 0.051, 4.155], [1.106, 8.163, 6.208], [7.771, 4.791, 8.636], [2.813, 3.221, 4.872], [0.361, 3.019, 0.102], [1.829, 4.408, 4.371], [2.018, 0.896, 6.814], [4.914, 1.85, 4.05], [9.056, 1.312, 4.701], [6.189, 1.713, 0.621], [2.033, 8.823, 2.545], [8.906, 5.812, 6.151], [7.24, 0.115, 5.866], [3.838, 5.717, 7.368], [4.204, 3.074, 4.289], [3.857, 0.037, 5.443], [2.988, 5.079, 1.01], [7.033, 8.479, 4.644], [5.514, 8.738, 2.327], [0.58, 2.364, 4.398], [8.343, 7.872, 2.098], [9.244, 4.669, 2.377], [4.947, 6.693, 4.977], [1.502, 8.892, 4.917], [3.157, 3.062, 7.564], [7.287, 5.185, 3.962], [0.446, 3.812, 4.686]], "Si": [[1.362, 9.23, 9.132], [6.801, 2.228, 3.837], [8.66, 7.839, 3.897], [8.479, 8.21, 6.76], [4.048, 2.421, 2.284], [2.715, 4.765, 8.54], [3.851, 6.728, 1.137], [4.775, 4.366, 1.317], [3.923, 8.36, 8.111], [8.515, 2.97, 1.868], [6.807, 0.742, 2.026], [8.11, 8.269, 8.959], [1.175, 6.612, 0.564], [6.704, 6.645, 5.088], [3.865, 0.01, 1.743], [1.809, 4.429, 2.433], [6.518, 7.389, 1.635], [7.998, 5.405, 1.113], [9.039, 3.97, 6.385]]}}, "structure_relaxed_by_dft": {"cubic_cell_side_angstrom": 9.34, "positions_angstrom": {"B": [[0.832, 6.014, 7.058], [0.01, 4.256, 8.504], [1.653, 1.713, 3.042], [2.267, 8.023, 1.201], [4.372, 7.592, 6.07], [3.868, 0.735, 9.275], [5.303, 5.714, 8.228], [4.219, 6.362, 3.683], [1.736, 6.034, 4.789], [1.733, 2.427, 0.617], [5.783, 8.954, 3.872], [6.54, 5.235, 2.555], [6.446, 7.084, 9.052], [4.52, 3.044, 8.452], [8.719, 1.801, 9.255], [8.795, 0.133, 1.818]], "C": [[8.957, 0.337, 0.239], [2.402, 0.787, 5.426], [5.42, 4.213, 8.905], [4.9, 7.131, 9.073], [6.873, 2.6, 7.436], [6.393, 4.079, 3.839], [8.869, 6.989, 0.979], [0.786, 0.449, 2.77], [8.846, 4.948, 3.86], [5.979, 1.477, 7.588], [2.226, 2.672, 2.03], [2.228, 8.153, 3.792], [2.744, 6.889, 3.888], [4.718, 0.594, 4.454], [7.244, 2.585, 0.344], [2.044, 1.993, 4.552], [1.532, 9.066, 7.319], [3.204, 3.644, 6.269], [7.734, 1.529, 5.364], [5.056, 4.202, 4.357], [7.73, 2.663, 6.382], [3.818, 4.844, 6.239], [2.416, 1.384, 9.11], [5.104, 6.038, 2.407], [5.127, 1.616, 8.877], [1.891, 6.825, 6.317], [6.009, 0.4, 6.725], [1.052, 5.467, 8.444], [4.74, 8.99, 6.576], [2.41, 1.86, 7.761], [3.206, 6.988, 6.96], [0.046, 6.201, 4.641], [7.664, 6.474, 6.667], [6.845, 3.59, 8.631], [4.53, 5.27, 5.097], [7.027, 5.932, 7.89], [0.301, 0.085, 4.2], [1.156, 8.174, 6.209], [7.771, 4.761, 8.591], [2.804, 3.267, 4.86], [0.372, 2.953, 0.072], [1.84, 4.442, 4.387], [1.974, 0.937, 6.826], [4.802, 1.895, 3.859], [9.051, 1.356, 4.745], [6.189, 1.708, 0.613], [1.991, 8.83, 2.545], [8.927, 5.831, 6.131], [7.233, 0.143, 5.864], [3.873, 5.691, 7.409], [4.143, 3.144, 4.2], [3.871, 0.314, 5.482], [2.972, 5.074, 1.039], [7.019, 8.509, 4.651], [5.506, 8.771, 2.376], [0.586, 2.398, 4.612], [8.301, 7.832, 2.083], [9.252, 4.622, 2.41], [4.999, 6.638, 5.066], [1.532, 8.924, 4.926], [3.121, 3.058, 7.59], [7.33, 5.21, 3.976], [0.437, 3.85, 4.687]], "Si": [[1.359, 9.214, 9.146], [6.671, 2.234, 3.817], [8.65, 7.872, 3.879], [8.521, 8.249, 6.756], [4.056, 2.457, 2.227], [2.71, 4.75, 8.567], [3.841, 6.726, 1.158], [4.845, 4.409, 1.367], [3.908, 8.384, 8.135], [8.628, 3.073, 1.627], [6.831, 0.777, 2.057], [8.139, 8.179, 8.97], [1.223, 6.492, 0.638], [6.757, 6.668, 5.075], [3.838, 9.264, 1.732], [1.819, 4.395, 2.458], [6.427, 7.353, 1.701], [7.909, 5.429, 1.067], [9.057, 3.952, 6.451]]}}, "run_times": ["melt and quenches on learned NEPs in LAMMPS, and an anneal on PET-MAD-S 1.6, 6 runs (98 to 102 atoms): 2,863 to 3,834 s each on 4 vCPUs (Intel Xeon).", "r²SCAN+rVV10 relaxation in VASP, 6 runs (98 to 102 atoms): 306 to 780 s each on 16 vCPUs (AMD EPYC, Intel Xeon).", "r²SCAN response to a field in VASP, with no result, 2 runs: 50 to 2,798 s each on 16 vCPUs (AMD EPYC).", "r²SCAN+rVV10 elastic constants in VASP, 5 runs (98 to 102 atoms): 463 to 886 s each on 16 vCPUs (AMD EPYC, Intel Xeon).", "HSE06 levels in VASP, 4 runs (98 to 102 atoms): 52 to 75 s each on 16 vCPUs (AMD EPYC, Intel Xeon).", "r²SCAN optical spectrum in VASP, 4 runs (98 to 102 atoms): 160 to 261 s each on 16 vCPUs (AMD EPYC, Intel Xeon).", "r²SCAN response to a field in VASP, 2 runs (98 to 102 atoms): 540 to 1,713 s each on 16 vCPUs (AMD EPYC, Intel Xeon).", "r²SCAN+rVV10 force constants in VASP, 2 runs (98 to 102 atoms): 453 to 689 s each on 16 vCPUs (Intel Xeon).", "r²SCAN+rVV10 elastic constants in VASP, with no result: 178 s on 16 vCPUs (Intel Xeon)."]}